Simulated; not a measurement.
{"formula": "Sr2PbTiO6", "space_group": "P2_1/c", "property": "band gap", "method": {"name": "HSE06, without phonons or spin–orbit coupling, but for the values that name the coupling", "program": "dft", "known_error": "In our tests on 25 oxides of early transition metals to which it gave 2 to 4 eV, HSE06 missed the measured gap, mostly an edge of absorption, by 0.4 eV on average, and was usually too wide."}, "notes": ["The change that spin–orbit coupling makes to the gap is from HSE06 made self-consistent with it.", "Coordinates of k are in the reciprocal axes of the conventional cell."], "structure": {"cell": {"a": 5.717, "b": 5.737, "c": 9.888, "beta": 125.14}, "sites": [["Sr", "4e", 0.2563, 0.0298, 0.7503], ["Pb", "2a", 0, 0, 0], ["Ti", "2d", 0.5, 0, 0.5], ["O", "4e", 0.1936, 0.0147, 0.2623], ["O", "4e", 0.2639, 0.7049, 0.0353], ["O", "4e", 0.3337, 0.2277, 0.0372]], "relaxed_in": "r²SCAN", "starting_structure": "a calculated one from the Alexandria database"}, "values": {"band_gap_eV": 3.22, "gap_type": "indirect", "valence_top_at": "zone-boundary point k = (0.5, 0, 0)", "conduction_bottom_at": "Γ", "least_direct_gap_eV": 3.42, "least_direct_gap_at": "Γ", "band_gap_with_spin_orbit_eV": 3.23, "least_direct_gap_with_spin_orbit_eV": 3.45}, "ground_state": {"method": "r²SCAN", "program": "dft", "energy_above_hull_meV_per_atom": 33, "band_gap_eV": 2.3, "band_gap_with_spin_orbit_eV": 2.32, "magnetic_order": "none"}, "run_times": {"this_property": ["HSE06 single point with band energies, 2 runs (20 atoms): 14 s (18 k-points, bands at 1 k-point) and 24 s (36 k-points, bands at 9 k-points) on 16 vCPUs.", "HSE06+SOC single point with band energies (20 atoms, 18 k-points, bands at 1 k-point): 31 s on 32 vCPUs (AMD EPYC).", "Together these used 27 vCPU-minutes."]}}